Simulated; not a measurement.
{"formula": "YVO4", "space_group": "Cmcm", "property": "Bader charges", "method": {"name": "r²SCAN, with Bader's analysis of the density", "program": "our DFT code", "known_error": "In our tests on over 100 crystals, our DFT code's and VASP's mean charges of an element differed by 0.01 e in the median, and by about 0.3 e at most, in perchlorates, where our DFT code's match a calculation with all the electrons."}, "notes": ["Sites are numbered by element in the order of the structure's list, and are given only where an element's atoms differ by 0.05 e or more.", "A Bader charge is not an oxidation state: in a salt it's usually smaller, and in an alloy it also counts how the atoms share the space.", "Our own script averages the atoms' charges, and gives any maximum of the density on a bond between two like atoms of a non-metal or metalloid to those atoms.", "The remaining notes are on the crystal's structure and ground state.", "In our tests on thirteen oxides of pentavalent V, the gap in r²SCAN was from 13% narrower than the measured one to 30% wider, and more often wider."], "structure": {"cell": {"a": 5.781, "b": 8.639, "c": 7.165}, "sites": [["Y", "4a", 0, 0, 0], ["V", "4c", 0, 0.3648, 0.25], ["O", "8f", 0, 0.2555, 0.0582], ["O", "8g", 0.2452, 0.9757, 0.25]], "relaxed_in": "r²SCAN", "starting_structure": "a calculated one from the Open Quantum Materials Database"}, "values": {"mean_charges_e": {"Y": 2.32, "V": 2.27, "O": -1.15}, "charges_of_unlike_sites_e": {"O1": -1.06, "O2": -1.23}, "mean_basin_volumes_Å3": {"Y": 12.8, "V": 7.6, "O": 17.1}}, "ground_state": {"method": "r²SCAN", "program": "our DFT code", "energy_above_hull_meV_per_atom": 97, "magnetic_order": "none"}, "notes_on_the_results": {"notes": ["The remaining notes are on the crystal's structure and ground state.", "The crystal lies 97 meV per atom above another structure of this formula, a measured one (COD 9009764) in space group I4_1/amd."]}, "run_times": {"this_property": ["Our DFT code, r²SCAN single point with Bader charges (12 atoms, 240 k-points): 17 s on 4 vCPUs (AMD EPYC)."]}}